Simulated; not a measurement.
{"formula": "InGa3N4", "space_group": "Cm", "property": "point defect", "of": {"defect": "Mg on In's site"}, "method": {"name": "DD-RSH-CAM supercell at one k-point, with the atoms held where r²SCAN left them after a search in PBEsol, and corrected for its size", "program": "VASP 6.6.1, with our DFT code for the band gap and the permittivities, and pydefect 0.10.1 for the correction", "known_error": "Four deep acceptors' levels were 0.4 to 1.2 eV deeper than measured."}, "notes": ["Charges from +1 to −1 were calculated, in a supercell of 72 atoms whose images lie 9.8 Å apart. There, at one mean-value k-point, away from Γ, VASP relaxed seven defect structures with PBEsol, and then, with r²SCAN, the best at each charge that the defect held. A relaxation stops, often at its first step in the second functional, once it is predicted to gain under 4 meV more in the first or 8 meV in the second, and that gain is counted. One that runs out of steps may have up to 50 meV left. The size correction (after Kumagai and Oba) uses a static permittivity of 10.6 to 11.5 by axis.", "Only the nearest neighbours are listed, so longer bonds may be left out.", "The remaining notes are on the crystal's structure and ground state.", "The gap in r²SCAN is typically 20 to 30% too narrow, by our tests."], "values": {"host_band_gap_eV": 2.44, "stable_charges": [0, -1], "further_charges_may_be_stable": true, "transition_levels": [{"charges": "0/-1", "above_valence_band_eV": 0.61, "below_conduction_band_eV": 1.83}]}, "structure": {"cell": {"a": 12.063, "b": 3.266, "c": 5.681, "beta": 117.8}, "sites": [["In", "2a", 0, 0, 0], ["Ga", "2a", 0.2459, 0, 0.5812], ["Ga", "2a", 0.4981, 0, 0.5038], ["Ga", "2a", 0.7542, 0, 0.0913], ["N", "2a", 0.1994, 0, 0.1997], ["N", "2a", 0.4265, 0, 0.7427], ["N", "2a", 0.6864, 0, 0.6925], ["N", "2a", 0.9374, 0, 0.2919]], "relaxed_in": "r²SCAN", "starting_structure": "an ordered model of a disordered alloy, made by putting other elements into a structure from the Materials Project or the Crystallography Open Database and relaxing it with the learned potential PET-OMat"}, "ground_state": {"method": "r²SCAN", "program": "our DFT code", "energy_above_hull_meV_per_atom": 55, "magnetic_order": "none"}, "notes_on_the_results": {"notes": ["VASP then ran DD-RSH-CAM on two of the defect's structures and on the perfect cell, with the atoms held. Those are the states that were stable in r²SCAN or might become so, and the hybrid hasn't tested any other charge. The valence-band top is the perfect cell's highest level, moved by r²SCAN's step from its k-point to the true top, and the gap of 2.4 eV is DD-RSH-CAM's by our DFT code. DD-RSH-CAM's share of exact exchange falls from 100% at short range to 17% at long range, which is the inverse of the crystal's electronic permittivity, and is half way between at 0.3 Å.", "As the Fermi level rises through the gap, the defect's charge goes from 0 to −1. (0/−1) lies 0.61 eV above the valence-band top and 1.83 eV below the conduction-band bottom. No positive state was found to be stable in the gap (but no starting structure put a second hole into the first one's distortion).", "Counting from the valence-band top, the study from r²SCAN's energies, in HSE06's gap of 2.2 eV, has (0/−1) at 0.42 eV. That puts (0/−1) 1.76 eV below HSE06's conduction-band bottom. That study's energy at a charge of 0 isn't plain r²SCAN's, whose self-interaction tends to spread a carrier. The trapped hole's energy is taken from its orbital, as calculated in the same structure without that carrier.", "At a charge of −1, it has 4 N at 2.01 to 2.06 Å, where In had 4 N at 2.09 to 2.13 Å. At a charge of 0, with one unpaired electron and 49% of the atoms' spin on one N, it has 4 N at 2.01 to 2.13 Å, where In had 4 N at 2.09 to 2.13 Å.", "With self-interaction taken out, the study in r²SCAN traps a hole 0.42 eV from the valence-band top, at a charge of 0. Methods can differ by half an eV or more on such a carrier, even on one structure."]}, "run_times": {"this_property": ["Our DFT code, r²SCAN DFPT permittivity and Born charges with their ground state (8 atoms, 240 k-points, 1,080-point k-mesh for the density and further k-points of its own for the field's response): 42 s on 16 vCPUs (AMD EPYC).", "Our DFT code, RPA@r²SCAN dielectric matrix at one q-point with its ground state (8 atoms, 6 k-points, 889 empty bands, 150 eV screening cutoff): 20 s on 4 vCPUs (AMD EPYC).", "Our DFT code, DD-RSH-CAM single point (8 atoms, 225 k-points): 64 s on 16 vCPUs (AMD EPYC).", "Our DFT code, DD-RSH-CAM's screened stand-in single point with band energies (8 atoms, 225 k-points, bands at 1 k-point): 91 s on 16 vCPUs (Intel Xeon).", "Our DFT code, r²SCAN single point (8 atoms, 96 k-points): 4 s on 4 vCPUs (AMD EPYC).", "Our DFT code, HSE06 single point with band energies (8 atoms, 225 k-points, bands at 1 k-point): 77 s on 16 vCPUs (AMD EPYC).", "Our DFT code, r²SCAN single point with band energies (8 atoms, 225 k-points, bands at 4 k-points): 9 s on 4 vCPUs (AMD EPYC).", "Our DFT code, r²SCAN DFPT Γ-point phonons, permittivity and Born charges with their ground state (8 atoms, 240 k-points, 1,080-point k-mesh for the density and further k-points of its own for the field's response): 61 s on 16 vCPUs (AMD EPYC).", "pydefect, finite-size charge corrections, 11 runs: 2 to 3 s each on 4 vCPUs, summing to 25 s.", "Its runs, timed or not, include those on the perfect crystal, and the semilocal search for the defect's structures."]}}